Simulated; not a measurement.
{"formula": "MgCdZn2O4", "space_group": "I-42m", "property": "Raman spectrum", "method": {"name": "harmonic modes at Γ, from force constants, Born charges and Raman tensors by perturbation theory in r²SCAN, with Placzek's formula for a powder's areas at 532 nm and 300 K, off resonance", "program": "The DFT code, with our own scripts for the modes, their symmetries and their areas", "known_error": "In our tests on 40 insulators, half of 110 measured Raman lines were met within 1.4%, and nine in ten within 7%; the line of largest area was the one that is measured strongest in 8 of 10 crystals (whose spectra we took from memory), and no efficiency was set against a measured one."}, "notes": ["Strongest means of largest area. Widths aren't calculated, and a narrow line may stand taller.", "Only a few kinds of bond are examined in naming a mode's motion, so it may also stretch others.", "The remaining notes are on the crystal's structure and ground state.", "The gap of an oxide of Zn, Cd, In or tetravalent Sn in r²SCAN is often half the real one."], "caution": "Some of these results are doubtful; see the notes after them.", "values": {"lines_allowed_by_symmetry": 14, "strongest_line_cm-1": 487, "strongest_line_percent_of_area": 39, "strongest_line_efficiency_1e-9_per_cm_per_sr": 98, "total_efficiency_1e-9_per_cm_per_sr": 250, "lines": [{"frequency_cm-1": 112, "symmetry": "E", "area_percent_of_strongest": "<1", "kinetic_energy_and_motion": "Cd 50%, Zn 40%"}, {"frequency_cm-1": 137, "symmetry": "B2", "area_percent_of_strongest": 4, "kinetic_energy_and_motion": "Cd 60%, Zn 16%"}, {"frequency_cm-1": 143, "symmetry": "B1", "area_percent_of_strongest": "<1", "kinetic_energy_and_motion": "Zn 95%"}, {"frequency_cm-1": 190, "symmetry": "E", "area_percent_of_strongest": 16, "kinetic_energy_and_motion": "Zn 81%"}, {"frequency_cm-1": 284, "symmetry": "E", "area_percent_of_strongest": 6, "kinetic_energy_and_motion": "Mg 42%, Zn 25%, O 23%"}, {"frequency_cm-1": 300, "symmetry": "B2", "area_percent_of_strongest": 7, "kinetic_energy_and_motion": "Zn 44%, Mg 28%, O 27%"}, {"frequency_cm-1": 406, "symmetry": "E", "area_percent_of_strongest": 9, "kinetic_energy_and_motion": "O 80%; stretches Zn–O"}, {"frequency_cm-1": 412, "symmetry": "B2", "area_percent_of_strongest": 8, "kinetic_energy_and_motion": "O 73%, Mg 22%"}, {"frequency_cm-1": 434, "symmetry": "E", "area_percent_of_strongest": 3, "kinetic_energy_and_motion": "O 90%; stretches Zn–O"}, {"frequency_cm-1": 462, "symmetry": "B1", "area_percent_of_strongest": 2, "kinetic_energy_and_motion": "O 95%; stretches Zn–O"}, {"frequency_cm-1": 487, "symmetry": "A1", "area_percent_of_strongest": 100, "kinetic_energy_and_motion": "O 100%"}, {"frequency_cm-1": 525, "symmetry": "A1", "area_percent_of_strongest": 99, "kinetic_energy_and_motion": "O 100%; stretches Mg–O and Zn–O"}, {"frequency_cm-1": 528, "symmetry": "E", "area_percent_of_strongest": 2, "kinetic_energy_and_motion": "O 68%, Mg 31%; stretches Mg–O"}, {"frequency_cm-1": 553, "symmetry": "B2", "area_percent_of_strongest": "<1", "kinetic_energy_and_motion": "O 69%, Mg 31%; stretches Mg–O"}], "optical_modes_by_where_symmetry_allows_them": {"Raman": "2A1 + 2B1", "Raman and infrared": "4B2 + 6E", "neither Raman nor infrared": "A2"}, "mean_electronic_permittivity": 4.2}, "structure": {"cell": {"a": 4.715, "c": 9.195}, "sites": [["Mg", "2a", 0, 0, 0], ["Cd", "2b", 0, 0, 0.5], ["Zn", "4d", 0, 0.5, 0.25], ["O", "8i", 0.2293, 0.2293, 0.1334]], "relaxed_in": "r²SCAN", "starting_structure": "a calculated one from the Alexandria database"}, "ground_state": {"method": "r²SCAN", "program": "dft", "energy_above_hull_meV_per_atom": 72, "magnetic_order": "none"}, "notes_on_the_results": {"notes": ["The line at 525 cm⁻¹ is 99% as strong as the strongest, so a small error could make them change places.", "In the vibration at 487 cm⁻¹, with the largest move of an atom taken as 0.1 Å, the first-order changes of length include +0.04 Å for Mg–O (1.96 Å long), +0.02 Å for Zn–O (1.99 Å long) and −0.10 Å for Cd–O (2.18 Å long).", "With a least direct gap of only 1.33 eV in r²SCAN, the Raman strengths are rough, and in our test a gap of 1.2 eV gave ZnO the wrong strongest line. They grow fast as a gap narrows, so any error in the gap shows in them, and a laser of 2.33 eV that is near the real gap, or above it, gives other strengths, by resonance.", "Polar modes are given at their transverse frequencies, with only the Raman area that is scattered within about 15 cm⁻¹ of those. Their longitudinal and oblique waves scatter at other frequencies, up to 610 cm⁻¹, and are left out of the lines, the total and the shares.", "A separate calculation of its harmonic spectrum, by frozen waves, found no imaginary mode at its own wavevectors."]}, "run_times": {"this_property": ["r²SCAN DFPT Γ-point phonons, permittivity and Born charges with their ground state (8 atoms, 245 k-points, further k-points of its own for the field's response): 40 s on 16 vCPUs (AMD EPYC).", "r²SCAN DFPT Raman tensors and χ⁽²⁾ with their ground state (8 atoms, 5×5×5 k-mesh, 9×9×9 k-mesh for the density and further k-points of its own for the field's response): 2.0 min on 16 vCPUs (AMD EPYC).", "Together these used 43 vCPU-minutes."]}}